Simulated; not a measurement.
{"formula": "ErMn2O5", "space_group": "Pbam", "property": "band gap", "method": {"name": "HSE06, without phonons or spin–orbit coupling", "program": "our DFT code", "known_error": "In our tests on 44 magnetic insulators of 3d metals, HSE06 missed the measured gap, mostly an edge of absorption, by 0.7 eV on average, and was usually too wide."}, "notes": ["Whether the gap is direct is judged in the zone of the magnetic cell, which is twice as large as the crystal's primitive cell and folds its bands.", "Real 4f levels can lie within the gap, and absorb light below it.", "Excitations within a partly filled d shell can absorb light far below this gap.", "The remaining notes are on the crystal's structure and ground state.", "Er is calculated as trivalent, with its 4f electrons held in the core, so their moment and levels are left out. Its PAW file is pslibrary's, regenerated with an added f projector that was set by agreement with VASP.", "r²SCAN+U can choose the wrong magnetic order, or give one to a crystal that really has none."], "values": {"band_gap_eV": 3.06, "gap_type": "indirect", "least_direct_gap_eV": 3.1, "sizes_of_the_largest_moments_within_atomic_spheres_μB": {"Mn": 3.27}}, "measured": ["Measured on ErMn2O5 (phase not stated): ordered moment 3.6 μB (for Mn, 1.5 K, Mn3+ site, helical order, neutron diffraction).", "Measured on ErMn2O5 (phase not stated): ordered moment 2.7 μB (for Mn, 1.5 K, Mn4+ site, helical order, neutron diffraction)."], "structure": {"cell": {"a": 7.182, "b": 8.44, "c": 5.674}, "sites": [["Er", "4g", 0.1361, 0.3291, 0], ["Mn", "4e", 0, 0, 0.2538], ["Mn", "4h", 0.0862, 0.6514, 0.5], ["O", "4f", 0, 0.5, 0.2692], ["O", "4g", 0.1642, 0.0573, 0], ["O", "4h", 0.1509, 0.0693, 0.5], ["O", "8i", 0.1078, 0.7939, 0.2405]], "relaxed_in": "r²SCAN+U (U = 1.7 eV on Mn)", "starting_structure": "a measured one from the Crystallography Open Database"}, "ground_state": {"method": "r²SCAN+U", "program": "our DFT code", "energy_above_hull_meV_per_atom": 0, "band_gap_eV": 1.73, "magnetic_order_without_4f_moments": "antiferromagnetic"}, "run_times": {"this_property": ["Our DFT code, HSE06 single point with band energies (64 atoms, 8 k-points, bands at 7 k-points, spin-polarised): 21 min on 32 vCPUs (AMD EPYC)."]}}